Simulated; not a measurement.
{"formula": "GdZn3", "space_group": "Cmcm", "property": "magnetic ground state among collinear orders", "method": {"name": "r²SCAN", "program": "dft", "known_error": "On compounds whose moments are Gd's in our tests, it told rightly whether a magnet has a net moment or is an antiferromagnet in 74 of 88, and gave a net moment to 14 of the 68 antiferromagnets. Its competing phases and elements may have used one too. Put on one zero, their energies agreed within 0.13 meV per atom in nine of ten, but about one magnetic run in fifty ended in another state."}, "notes": ["The moments are spins alone, and a site's is that within a sphere whose radius is about 0.4 of its atom's shortest bond.", "r²SCAN can choose the wrong magnetic order in a metal."], "caution": "Some of these results are doubtful; see the notes after them.", "values": {"magnetic_order": "ferromagnetic", "kind_of_order_is_decided_in_this_method": true, "net_moment_μB_per_formula_unit": 7.54, "magnetisation_T": 1.2, "site_moments_μB": {"Gd": 7.18}, "spin_polarisation_at_fermi_level_percent": -34, "list_of_orders": [{"order": "parallel spins", "energy_meV_per_magnetic_atom": 0}, {"order": "spins opposed in none of the Gd–Gd pairs at 3.77 Å, none at 4.41 Å, all at 5.09 Å and all at 5.52 Å", "energy_meV_per_magnetic_atom": 10.2}, {"order": "spins opposed in none of the Gd–Gd pairs at 3.77 Å, all at 4.41 Å, half at 5.09 Å and half at 5.52 Å", "energy_meV_per_magnetic_atom": 17.7}, {"order": "spins opposed in half of the Gd–Gd pairs at 3.77 Å, all at 4.41 Å, half at 5.09 Å and half at 5.52 Å", "energy_meV_per_magnetic_atom": 18.0}, {"order": "spins opposed in all of the Gd–Gd pairs at 3.77 Å, all at 4.41 Å, half at 5.09 Å and half at 5.52 Å", "energy_meV_per_magnetic_atom": 34}]}, "structure": {"cell": {"a": 4.41, "b": 10.125, "c": 6.56}, "sites": [["Gd", "4c", 0, 0.092, 0.25], ["Zn", "4c", 0, 0.7951, 0.25], ["Zn", "8f", 0, 0.3777, 0.0598]], "relaxed_in": "r²SCAN", "starting_structure": "a calculated one from the Open Quantum Materials Database"}, "ground_state": {"method": "r²SCAN", "program": "dft", "energy_above_hull_meV_per_atom": 0}, "notes_on_the_results": {"notes": ["By their coarse meshes of k-points, the list's energies can be several meV off.", "The polarisation is averaged over about 0.1 eV, and is negative since it favours the minority spin.", "The crystal's relaxation began in space group Pnma with 16 atoms in the primitive cell, and ended within 0.03 Å of the higher symmetry of space group Cmcm.", "Learned potentials relaxed some other structures of this formula and put them higher, and DFT didn't calculate them, so one may still be lower.", "This is the lowest state found from ten collinear starts. The list's distances and energies, per Gd, are from rougher runs with fewer k-points, on the structure relaxed from parallel spins. With the two compared states relaxed and with the full k-points, the best other state lies 5.3 meV per Gd higher. The list leaves out further states, from +27 up."]}}